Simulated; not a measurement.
{"formula": "Zr5Si3", "space_group": "P6_3/mcm", "property": "relaxed structure and ground state", "method": {"name": "r²SCAN-L", "program": "VASP 6.6.1", "in_general": "The crystal is relaxed with density functional theory in VASP, a plane-wave PAW code, using r²SCAN-L, a meta-GGA functional that takes the density's Laplacian in place of the orbitals' kinetic energy, with spin. DFT starts from a learned potential's guess (PET-MAD or PET-OMat) where that lies near the starting structure, and from the starting structure too where the guess goes far. A few collinear magnetic orders are tried wherever a moment survives, and the relaxation keeps the starting symmetry unless such an order lowers it. All this is at 0 K, for perfectly ordered crystals, without zero-point energy, spin–orbit coupling, a Hubbard U or long-range dispersion forces. VASP gives the energies, forces and stresses, and our own optimiser moves the atoms and the cell, with the stress corrected for the finite cutoff. With moments it converges badly in VASP at these settings. In our tests on 16 small magnets a tenth of its runs failed, and only four crystals had a result after four or more hours on 16 CPUs. Four elements that it doesn't take here converged in it to energies that seem too low by over 0.1 eV per atom, and a compound could do the same.", "caveats": ["In our tests this functional took one or more elements, which it isn't run on, to energies that seem too low by over 0.1 eV per atom. A compound could do the same."]}, "structure": {"cell": {"a": 7.986, "c": 5.572}, "sites": [["Zr", "4d", "1/3", "2/3", 0], ["Zr", "6g", 0.254, 0, 0.25], ["Si", "6g", 0.6113, 0, 0.25]], "relaxed_in": "r²SCAN-L", "starting_structure": "a measured one from the Crystallography Open Database", "before_relaxation": {"space_group": "P6_3/mcm", "cell": {"a": 7.886, "c": 5.558}, "sites": [["Zr", "4d", "1/3", "2/3", 0], ["Zr", "6g", 0.25, 0, 0.25], ["Si", "6g", 0.61, 0, 0.25]]}}, "values": {"volume_Å3_per_atom": 19.23, "density_g_per_cm3": 5.83, "formation_energy_eV_per_atom": -0.797, "band_gap_eV": 0.0, "magnetic_order": "none"}, "measured": ["Measured at an unlisted temperature: a = 7.886 Å and c = 5.558 Å (Monatshefte für Chemie 84, 677, 1953; COD 1540890). The relaxed volume is 2.8% larger. In the measured cell, the relaxed fractional coordinates put every atom within 0.04 Å of its measured place."], "notes_on_the_results": {"notes": ["Relaxed Zr₅Si₃: space group P6_3/mcm, 16 atoms in the primitive cell, 19.23 Å³ per atom, 5.83 g/cm³", "Neighbours: Zr1 has 8 Zr (2 at 2.79 and 6 at 3.33 Å) and 6 Si at 2.84 Å. Zr2 has 5 Si (2 at 2.73, 1 at 2.85 and 2 at 2.99 Å) and 10 Zr (4 at 3.33, 4 at 3.45 and 2 at 3.51 Å). Si has 9 Zr at 2.73 to 2.99 Å. The shortest Si–Si distance is 3.31 Å.", "Formation energy: −0.797 eV per atom, from hcp Zr (space group P6_3/mmc) and Si (space group Fd-3m).", "Magnetism: no moments. No lower state came from starting with parallel spins.", "Band gap (r²SCAN-L): none, so it is a metal. The density of states at the Fermi level, averaged over about 0.1 eV, is 0.44 per eV per atom."]}, "run_times": {"this_calculation": ["VASP, r²SCAN-L single point, 3 runs (16 atoms, light settings): from 5.9 min (96 k-points) to 33 min (96 k-points, spin-polarised) on 4 vCPUs (Intel Xeon), summing to 62 min.", "VASP, r²SCAN-L single point (16 atoms, 175 k-points): 8.8 min on 16 vCPUs (AMD EPYC).", "The learned potential PET-OMat, finite-difference Hessian to precondition DFT's relaxation, 2 runs (16 atoms): 9 to 10 s each on 4 vCPUs.", "VASP, r²SCAN-L relaxation, 2 runs (16 atoms): 12 min (175 k-points, 3 steps) and 15 min (96 k-points, 4 steps) on 16 vCPUs (AMD EPYC).", "VASP, r²SCAN-L single point with band energies (16 atoms, 175 k-points, bands at 68 k-points): 14 min on 16 vCPUs (AMD EPYC).", "Together these used 17 vCPU-hours."]}}